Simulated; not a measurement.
{"formula": "RhZnIn", "space_group": "P-62m", "property": "electric field gradients and quadrupole couplings", "method": {"name": "r²SCAN", "program": "dft", "known_error": "In our tests on 74 crystals, 83 quadrupole couplings of various elements lay typically 10% from the measured ones, and within 25% four times in five, though small ones can be far off."}, "notes": ["The gradients are for atoms at rest. Vzz is the tensor's principal value of largest size. A coupling is the size of eQVzz/h, for the isotope's tabulated quadrupole moment Q (Stone, IAEA, INDC(NDS)-0833, 2021). A site's number counts its element's sites in the structure's order.", "Spin–orbit coupling is left out, which can move the gradients at and beside In. In our tests it moved some heavy elements' by next to nothing, and Bi's in Bi₂Se₃ by over half."], "caution": "Some of these results are doubtful; see the notes after them.", "values": {"sites": {"Rh1": {"Vzz_1e21_V_per_m2": -3.21, "asymmetry": 0.0}, "Rh2": {"Vzz_1e21_V_per_m2": 0.22, "asymmetry": 0.0}, "Zn": {"Vzz_1e21_V_per_m2": -4.03, "asymmetry": 0.08, "isotope": "67Zn", "quadrupole_coupling_size_MHz": 11.9, "highest_NQR_line_MHz": 3.57}, "In": {"Vzz_1e21_V_per_m2": 5.95, "asymmetry": 0.54, "Vzz_axis": "at right angles to c (towards a neighbouring Rh)", "isotope": "115In", "quadrupole_coupling_size_MHz": 111, "highest_NQR_line_MHz": 18.1}}}, "structure": {"cell": {"a": 6.691, "c": 3.875}, "sites": [["Rh", "1a", 0, 0, 0], ["Rh", "2d", "1/3", "2/3", 0.5], ["Zn", "3g", 0.2465, 0, 0.5], ["In", "3f", 0.5867, 0, 0]], "relaxed_in": "r²SCAN", "starting_structure": "a calculated one from the Alexandria database"}, "ground_state": {"method": "r²SCAN", "program": "dft", "energy_above_hull_meV_per_atom": 113, "magnetic_order": "none"}, "notes_on_the_results": {"notes": ["By Löwdin's projections, In's p orbital along the axis of Vzz holds 0.74 electrons, and the two across it 0.78 each on average. These counts move charge from anions to cations, so they compare only between sites with like neighbours, and to about 0.03 electron. In our tests an imbalance of under 0.2 electron followed the gradient poorly.", "At Rh1, Rh2 and Zn, a coarser mesh of k-points may change the gradient by up to a quarter, or by 0.04 × 10²¹ V/m² where it is small.", "The remaining notes are on the crystal's structure and ground state.", "Started from a learned potential's guess instead, DFT relaxes the crystal into another form, with space group P-62m and 16.27 Å³ per atom, which is 10 meV per atom lower, and which the energy above the hull doesn't count."]}, "run_times": {"this_property": ["r²SCAN single point with electric field gradients (9 atoms, 3,024 k-points): 28 s on 16 vCPUs (Intel Xeon).", "r²SCAN single point with electric field gradients (9 atoms, 1,600 k-points): 50 s on 4 vCPUs (Intel Xeon).", "r²SCAN single point (9 atoms, 832 k-points): 47 s on 4 vCPUs (Intel Xeon).", "Together these used 14 vCPU-minutes."]}}